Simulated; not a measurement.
{"formula": "FeCoB", "space_group": "Pmma", "property": "magnetic ground state among collinear orders", "method": {"name": "r²SCAN", "program": "dft", "known_error": "On metals of V to Ni other than oxides and halides in our tests, it told rightly whether a magnet has a net moment or is an antiferromagnet in 82 of 96, made strong magnets' net moments 14% too large on average, and gave moments to 13 of 22 that have no magnetic order. Its competing phases and elements may have used any of our builds. Put on one zero, their energies agreed within 0.13 meV per atom in nine of ten, but about one magnetic run in fifty ended in another state."}, "notes": ["The moments are spins alone, and a site's is that within a sphere whose radius is about 0.4 of its atom's shortest bond.", "A label such as Fe1 counts that element's sites, in the structure's order.", "Moments that are too large can reverse the polarisation's sign, as they do in iron.", "r²SCAN puts the magnetic metals Cr, Fe and Co too low in energy beside many of their compounds, so one that has been made can seem unstable, most of all where that element is among its competing phases.", "In our tests r²SCAN made most magnetic metals' net moments too large, a few by over half. A weak moment can be several times too large, and even a large one may not be real."], "caution": "Some of these results are doubtful; see the notes after them.", "values": {"magnetic_order": "ferromagnetic", "kind_of_order_is_decided_in_this_method": true, "net_moment_μB_per_formula_unit": 3.99, "magnetisation_T": 1.71, "site_moments_μB": {"Fe1": 2.69, "Fe2": 2.61, "Co1": 1.42, "Co2": 1.56, "B1": -0.09, "B2": -0.09}, "spin_polarisation_at_fermi_level_percent": -64, "list_of_orders": [{"order": "parallel spins", "energy_meV_per_magnetic_atom": 0}, {"order": "spins opposed in all of the Co1–Fe1 pairs at 2.45 Å, none of the Co1–Fe2 pairs at 2.48 Å, none of the Co2–Fe1 pairs at 2.49 Å, none of the Co2–Fe2 pairs at 2.49 Å and none of the Co2–Co2 pairs at 2.50 Å", "energy_meV_per_magnetic_atom": 79}, {"order": "spins opposed in none of the Co1–Fe1 pairs at 2.45 Å, none of the Co1–Fe2 pairs at 2.48 Å, none of the Co2–Fe1 pairs at 2.49 Å, none of the Co2–Fe2 pairs at 2.49 Å and all of the Co2–Co2 pairs at 2.50 Å", "energy_meV_per_magnetic_atom": 102}]}, "structure": {"cell": {"a": 9.835, "b": 2.883, "c": 5.747}, "sites": [["Fe", "2e", 0.25, 0, 0.1551], ["Fe", "4i", 0.046, 0, 0.7791], ["Co", "2f", 0.25, 0.5, 0.8111], ["Co", "4j", 0.1206, 0.5, 0.4306], ["B", "2e", 0.25, 0, 0.5574], ["B", "4j", 0.0871, 0.5, 0.0581]], "relaxed_in": "r²SCAN", "starting_structure": "a calculated one from the Alexandria database"}, "ground_state": {"method": "r²SCAN", "program": "dft", "energy_above_hull_meV_per_atom": 18}, "notes_on_the_results": {"notes": ["By their coarse meshes of k-points, the list's energies can be several meV off.", "The polarisation is averaged over about 0.1 eV, and is negative since it favours the minority spin.", "This is the lowest state found from 40 collinear starts. The list's distances and energies, per Fe or Co atom, are from rougher runs with fewer k-points, on the structure relaxed from parallel spins. With the two compared states relaxed and with the full k-points, the best other state lies 72 meV per Fe or Co atom higher. The list leaves out further states, from +127 up."]}}